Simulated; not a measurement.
{"formula": "Ti8CuSb2", "space_group": "C2/m", "property": "orbital make-up of the electronic states", "method": {"name": "r²SCAN, with Löwdin's projections of the states", "program": "our DFT code", "known_error": "In our tests on 61 crystals, our DFT code and VASP agreed within 0.05 eV on a centre and 1 point on a share nine times in ten, but another choice of orbitals often changes a share by 10 to 60% of itself, and typically moves a centre by 0.1 eV, or by 0.3 for an early metal's d and 0.7 for a metal's p."}, "notes": ["Our DFT code projects the states on free atoms' orbitals, made orthogonal by Löwdin's method, and our own script averages over energy, so counts and shares are approximate.", "A shell's centre is the mean energy of the middle 80% of its filled states, over all its element's atoms, and its marks are the means around their 10% and 90% points. Its count includes its share of the bonds, so a formally empty shell has one too.", "Energies are from the Fermi level, and states are counted down to −12 eV, or −17 for Ti 3d, Sb 5s and Sb 5p. A shell may have gaps between its marks, so its centre is a mean and needn't be a level. Weight in a distant band can pull a mark far out, and the centre too.", "Densities of states are of both spins, and are converged to about 5%, except beside narrow peaks and in dips. Those at the Fermi level are averaged over about 0.1 eV, so beside a steep edge they take in its tail.", "The rest of the states lies in shells that aren't named, such as most elements' outer s, or in no orbital, as between the atoms. Most metals' empty p shells aren't projected on, so their neighbours' counts and shares take in part of that weight.", "These states are calculated without spin–orbit coupling, which would split Sb 5p.", "The remaining notes are on the crystal's structure and ground state.", "r²SCAN can give a metal moments that are too large, or that the real one lacks, and can choose the wrong order."], "structure": {"cell": {"a": 15.376, "b": 4.574, "c": 5.389, "beta": 89.82}, "sites": [["Ti", "4i", 0.0846, 0, 0.565], ["Ti", "4i", 0.1644, 0, 0.1211], ["Ti", "4i", 0.27, 0, 0.6592], ["Ti", "4i", 0.4585, 0, 0.7307], ["Cu", "2a", 0, 0, 0], ["Sb", "4i", 0.3494, 0, 0.1867]], "relaxed_in": "r²SCAN", "starting_structure": "a calculated one from the Alexandria database"}, "values": {"filled_shells": {"Ti 3d": {"electrons_per_atom": 3.0, "centre_eV": -1.34, "lower_mark_eV": -3.8, "upper_mark_eV": -0.3}, "Cu 3d": {"electrons_per_atom": 9.7, "centre_eV": -3.4, "lower_mark_eV": -3.9, "upper_mark_eV": -2.5}, "Sb 5s": {"electrons_per_atom": 1.5, "centre_eV": -10.67, "lower_mark_eV": -11.1, "upper_mark_eV": -7.5}, "Sb 5p": {"electrons_per_atom": 3.8, "centre_eV": -4.14, "lower_mark_eV": -5.6, "upper_mark_eV": -1.9}}, "states_at_the_fermi_level_per_eV_per_atom": 0.77, "mean_states_per_eV_per_atom_in_ranges_from_the_fermi_level": {"−1.5 to 0 eV": 1.17, "−0.3 to 0 eV": 0.83, "0 to 0.3 eV": 0.77, "0 to 1.5 eV": 1.01}, "shares_at_the_fermi_level_percent": {"Ti 3d": 85, "Sb 5p": 2, "Cu 3d": 1, "the rest": 11}, "states_at_the_fermi_level_per_eV_per_atom_of_its_element": {"Ti 3d": 0.9, "Cu 3d": 0.068, "Sb 5s": 0.012, "Sb 5p": 0.087}}, "ground_state": {"method": "r²SCAN", "program": "our DFT code", "energy_above_hull_meV_per_atom": 66, "magnetic_order": "antiferromagnetic"}, "notes_on_the_results": {"notes": ["Within 1.5 eV of the Fermi level the density of states, per eV and atom and averaged over about 0.1 eV, is highest (1.63) at −0.85 eV. It stays above half of that from −1.73 to −0.43 eV, which reaches beyond those 1.5 eV. Within 1.5 eV of the Fermi level it is lowest (0.71) at −0.35 eV."]}, "run_times": {"this_property": ["Our DFT code, r²SCAN single point with density of states (22 atoms, 168 k-points, 840-point k-mesh for the density of states, spin-polarised): 8.1 min on 16 vCPUs (Intel Xeon)."]}}